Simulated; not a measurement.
{"formula": "HfGeTe4", "space_group": "Cmc2_1", "property": "effective masses", "method": {"name": "r²SCAN+rVV10 without spin–orbit coupling or phonons, as the bare bands' conductivity masses, averaged over each edge's carriers at 300 K", "program": "The DFT code and BoltzTraP2 26.3.1", "known_error": "In our tests against HSE06 with spin–orbit coupling, r²SCAN's mean masses were 8% off for the electrons of 12 semiconductors and 13% off for the holes of nine, which were mostly too light."}, "notes": ["The layers lie in the ac plane.", "A carrier's mass is the harmonic mean over directions.", "The distance to the next band is the least at one k-point, among the states within 0.1 eV of the edge.", "Spin–orbit coupling on its heavy atoms can change the masses markedly.", "Coordinates of k are in the reciprocal axes of the conventional cell.", "The remaining notes are on the crystal's structure and ground state.", "With spin–orbit coupling a gap in r²SCAN+rVV10 is usually too narrow, so it needn't be nearer the real one than the gap without."], "caution": "The crystal's structure or ground state is in some doubt; see the notes after the results.", "structure": {"cell": {"a": 3.996, "b": 16.154, "c": 11.028}, "sites": [["Hf", "4a", 0, 0.1531, 0], ["Ge", "4a", 0, 0.2716, 0.1893], ["Te", "4a", 0, 0.1208, 0.7276], ["Te", "4a", 0, 0.2231, 0.4237], ["Te", "4a", 0, 0.3982, 0.6869], ["Te", "4a", 0, 0.4805, 0.4696]], "relaxed_in": "r²SCAN+rVV10", "starting_structure": "a measured one from the Crystallography Open Database"}, "values": {"electron_mass_mₑ": 0.41, "electron_masses_by_direction_mₑ": {"along a": 0.33, "along c": 0.38, "along b": 0.55}, "electron_mass_within_layers_mₑ": 0.36, "electron_density_of_states_mass_mₑ": 0.67, "effective_density_of_conduction_states_at_300_K_per_cm3": 1.4e+19, "conduction_bottom_at": "zone-boundary point k = (0, 0, 0.5)", "distance_to_the_next_conduction_band_eV": 0.0, "hole_mass_mₑ": 0.46, "hole_masses_by_direction_mₑ": {"along c": 0.29, "along b": 0.52, "along a": 0.88}, "hole_mass_within_layers_mₑ": 0.44, "hole_density_of_states_mass_mₑ": 0.51, "effective_density_of_valence_states_at_300_K_per_cm3": 9.1e+18, "valence_top_at": "zone-boundary point k = (0, 1, 0)", "distance_to_the_next_valence_band_eV": 0.2}, "ground_state": {"method": "r²SCAN+rVV10", "program": "dft", "energy_above_hull_meV_per_atom": 0, "magnetic_order": "none"}, "notes_on_the_results": {"notes": ["Two bands meet at the conduction bottom.", "The remaining notes are on the crystal's structure and ground state.", "In r²SCAN+rVV10, a gap as narrow as this crystal's is often half the real one, or less."]}, "run_times": {"this_property": ["r²SCAN+rVV10 single point with band energies, 6 runs (12 atoms, 81 k-points): from 15 s (bands at 34 k-points) to 47 s (bands at 320 k-points) on 16 vCPUs (AMD EPYC), summing to 3.2 min.", "r²SCAN+rVV10 single point with band energies (12 atoms, 81 k-points, bands at 1 k-point): 23 s on 4 vCPUs (AMD EPYC).", "BoltzTraP2, band interpolation and Boltzmann transport (12 atoms, 6 bands, 674 irreducible k-points): 13 s on 4 vCPUs (AMD EPYC).", "Together these used 54 vCPU-minutes."]}}